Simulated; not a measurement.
{"formula": "Hf3CN2", "space_group": "Immm", "property": "surface energy and work function", "of": {"face": "(0 1 0)", "termination": "Hf3CN2, with Hf3CN2 at 2.28 Å beneath it as cut"}, "method": {"name": "r²SCAN on a slab", "program": "dft", "known_error": "In our r²SCAN tests, work functions were 0.2 eV too low on average and up to 0.7 (37 faces of 16 crystals), and five elements' mean surface energies within 21% of measurement; compounds' are untested."}, "notes": ["The surface stress is rough: in our test on one face of a metal, it went from 0.8 to 1.9 N/m with the mesh and the thickness.", "The cut breaks 38.3 Hf–Hf (3.21 to 3.26 Å), 12.8 Hf–N (2.28 Å) and 6.4 Hf–C (2.28 Å) bonds per nm², for the two new faces together.", "The slab is bare and stoichiometric. A learned potential (PET-OMat) chose its cut and starting positions, from which r²SCAN relaxed it. A reconstruction may have been missed, and no other thickness was tried.", "The values leave out spin–orbit coupling."], "structure": {"cell": {"a": 3.228, "b": 4.558, "c": 9.705}, "sites": [["Hf", "2a", 0, 0, 0], ["Hf", "4i", 0, 0, 0.3368], ["C", "2d", 0.5, 0, 0.5], ["N", "4j", 0.5, 0, 0.166]], "relaxed_in": "r²SCAN", "starting_structure": "a calculated one from the Alexandria database", "slab": {"atoms": 30, "thickness_A": 11.4, "surface_cell": {"a": 3.23, "b": 9.7, "gamma": 90.0}}}, "values": {"surface_energy_J_per_m2": 1.79, "work_function_eV": 2.36, "tensile_surface_stress_averaged_over_directions_N_per_m": 3.8, "outer_atoms_move_out_from_slab_middle_A": {"N": 0.01, "C": 0.04, "Hf": -0.11}}, "ground_state": {"method": "r²SCAN", "program": "dft", "energy_above_hull_meV_per_atom": 2, "magnetic_order": "none"}, "run_times": {"this_property": ["The learned potential PET-OMat, first guess at the structure, which DFT may not use (6 atoms): 8 s on 4 vCPUs (AMD EPYC).", "The learned potential PET-OMat, screening and relaxations of candidate slabs, 3 runs (at most 112 atoms): from 28 s (1 face) to 2.3 min (14 faces) on 16 vCPUs (AMD EPYC), summing to 3.4 min.", "r²SCAN relaxation in a fixed cell, 4 runs (cell with vacuum): from 23 s (18 atoms, 96 k-points, 5 steps) to 2.1 min (48 atoms, 42 k-points, 6 steps) on 16 vCPUs (AMD EPYC), summing to 4.5 min.", "r²SCAN single point, 7 runs: from 20 s (18 atoms, 204 k-points, cell with vacuum) to 3.0 min (48 atoms, 90 k-points, cell with vacuum) on 16 vCPUs (AMD EPYC), summing to 6.4 min.", "r²SCAN single point (6 atoms, 2,720 k-points): 90 s on 4 vCPUs (AMD EPYC).", "Together these used 3.9 vCPU-hours.", "These runs were for 4 cuts of its faces together."]}}